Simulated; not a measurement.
{"formula": "RbKCO3", "space_group": "C2/c", "property": "effective masses", "method": {"name": "r²SCAN without spin–orbit coupling or phonons, as the bare bands' conductivity masses, averaged over each edge's carriers at 300 K", "program": "The DFT code and BoltzTraP2 26.3.1", "known_error": "We have no test on bands as narrow as its holes', whose masses depend strongly on the functional, and whose real carriers often hop as small polarons, while in our tests the electrons' masses of 12 semiconductors were 8% off HSE06's."}, "notes": ["A carrier's mass is the harmonic mean over directions.", "The distance to the next band is the least at one k-point, among the states within 0.1 eV of the edge.", "Values are capped at 50 mₑ. A heavier mass is only rough, and the interpolation's noise can make it far too light.", "The remaining notes are on the crystal's structure and ground state.", "The gap in r²SCAN is typically 20 to 30% too narrow, by our tests."], "structure": {"cell": {"a": 5.828, "b": 10.193, "c": 6.679, "beta": 97.56}, "sites": [["Rb", "4e", 0, 0.332, 0.25], ["K", "4a", 0, 0, 0], ["C", "4e", 0, 0.6654, 0.25], ["O", "4e", 0, 0.7922, 0.25], ["O", "8f", 0.1787, 0.3978, 0.705]], "relaxed_in": "r²SCAN", "starting_structure": "a calculated one, made by putting other elements into a structure from the Materials Project or the Crystallography Open Database and relaxing it with the learned potential PET-OMat"}, "values": {"electron_mass_mₑ": 0.55, "electron_masses_by_direction_mₑ": {"at 3° from c": 0.45, "at 3° from the normal to the bc plane": 0.62, "along b": 0.63}, "electron_density_of_states_mass_mₑ": 0.55, "effective_density_of_conduction_states_at_300_K_per_cm3": 1e+19, "conduction_bottom_at": "Γ", "distance_to_the_next_conduction_band_eV": 1.38, "hole_mass_mₑ": 7.1, "hole_masses_by_direction_mₑ": {"at 7° from a": 4.5, "along b": 5.5, "at 7° from the normal to the ab plane": "over 50"}, "hole_density_of_states_mass_mₑ": 9.6, "effective_density_of_valence_states_at_300_K_per_cm3": 7.5e+20, "valence_top_at": "Γ", "distance_to_the_next_valence_band_eV": 0.0}, "ground_state": {"method": "r²SCAN", "program": "dft", "energy_above_hull_meV_per_atom": 0, "magnetic_order": "none"}, "notes_on_the_results": {"notes": ["Holes, whose edge lies at Γ: 4.47 mₑ at 7° from a, 5.53 along b and 50 at 7° from the normal to the ab plane, with a harmonic mean of 7.07. Their density-of-states mass, with all bands and valleys, is 9.60 mₑ. At the edge's own wavevector, the next band lies 0.04 eV lower. Among the states within 0.1 eV of the edge, that vertical distance falls to zero."]}, "run_times": {"this_property": ["r²SCAN single point with band energies, 2 runs (12 atoms, 60 k-points): 22 s (bands at 48 k-points) and 25 s (bands at 77 k-points) on 4 vCPUs (Intel Xeon).", "r²SCAN single point with band energies, 4 runs (12 atoms, 60 k-points): from 6 s (bands at 165 k-points) to 21 s (bands at 320 k-points) on 16 vCPUs, summing to 41 s.", "BoltzTraP2, band interpolation and Boltzmann transport (12 atoms, 3 bands, 495 irreducible k-points): 25 s on 4 vCPUs (Intel Xeon).", "Together these used 16 vCPU-minutes."]}}